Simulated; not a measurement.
{"formula": "SrRuCuGe2", "space_group": "I-4m2", "property": "electric field gradients and quadrupole couplings", "method": {"name": "r²SCAN", "program": "dft", "known_error": "In our tests on 74 crystals, 83 quadrupole couplings of various elements lay typically 10% from the measured ones, and within 25% four times in five, though small ones can be far off."}, "notes": ["The gradients are for atoms at rest. Vzz is the tensor's principal value of largest size. A coupling is the size of eQVzz/h, for the isotope's tabulated quadrupole moment Q (Stone, IAEA, INDC(NDS)-0833, 2021)."], "caution": "Some of these results are doubtful; see the notes after them.", "values": {"sites": {"Sr": {"Vzz_1e21_V_per_m2": -2.88, "asymmetry": 0.0, "isotope": "87Sr", "quadrupole_coupling_size_MHz": 21.2, "highest_NQR_line_MHz": 3.53}, "Ru": {"Vzz_1e21_V_per_m2": -5.7, "asymmetry": 0.0, "isotope": "101Ru", "quadrupole_coupling_size_MHz": 63.4, "highest_NQR_line_MHz": 19.0}, "Cu": {"Vzz_1e21_V_per_m2": 2.33, "asymmetry": 0.0, "Vzz_axis": "along c", "isotope": "63Cu", "quadrupole_coupling_size_MHz": 12.4, "highest_NQR_line_MHz": 6.2}, "Ge": {"Vzz_1e21_V_per_m2": -8.85, "asymmetry": 0.46, "isotope": "73Ge", "quadrupole_coupling_size_MHz": 41.9, "highest_NQR_line_MHz": 6.86}}}, "structure": {"cell": {"a": 4.119, "c": 11.206}, "sites": [["Sr", "2a", 0, 0, 0], ["Ru", "2c", 0, 0.5, 0.25], ["Cu", "2d", 0, 0.5, 0.75], ["Ge", "4e", 0, 0, 0.3673]], "relaxed_in": "r²SCAN", "starting_structure": "a calculated one from the Open Quantum Materials Database"}, "ground_state": {"method": "r²SCAN", "program": "dft", "energy_above_hull_meV_per_atom": 81, "magnetic_order": "none"}, "notes_on_the_results": {"notes": ["By Löwdin's projections, Cu's d orbitals hold 9.67 electrons, and dxy + dx²−y² − (dxz + dyz)/2 − dz² is −0.02, with z along the axis of Vzz. These counts move charge from anions to cations, so they compare only between sites with like neighbours, and to about 0.03 electron. A positive imbalance makes Vzz more positive, but uneven p orbitals, which aren't counted, often outweigh it.", "At Sr, Ru and Ge, a coarser mesh of k-points may change the gradient by up to a quarter, or by 0.04 × 10²¹ V/m² where it is small."]}, "run_times": {"this_property": ["r²SCAN single point with electric field gradients, 2 runs (5 atoms): 25 s (1,944 k-points) and 2.0 min (4,000 k-points) on 4 vCPUs.", "r²SCAN single point (5 atoms, 864 k-points): 16 s on 4 vCPUs (AMD EPYC).", "Together these used 11 vCPU-minutes."]}}